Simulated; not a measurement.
{"formula": "BaFeRhO6", "space_group": "P312", "property": "phonon spectrum", "method": {"name": "harmonic phonons by finite displacements in r²SCAN+U", "program": "The DFT code for the forces and phonopy 4.13 for the dynamical matrices, with our own scripts for the force constants, their interpolation and the sums", "known_error": "In our tests of r²SCAN on magnetic insulators, mostly with a U, the highest optical frequency at Γ, without any longitudinal shift, was typically 1% from the measured one and at worst 35% (17 crystals), and the entropy, which lacks the spins' part, up to 22% too low (4). Those tests had phonopy's usual interpolation, and not this one, which hasn't been tested against measurement. It's least sure for the softest sound waves, which it can make too stiff or too soft, and so for the displacements, above all in layers, chains or molecules."}, "notes": ["The force constants are from frozen waves at 4 distinct wavevectors, on a superlattice that is at least 10 Å across.", "The LO–TO splitting is from Born charges and ε∞ found by perturbation theory with PBEsol+U, on the crystal as relaxed in PBEsol+U, with a U of 3.5 eV on Fe and 3.5 eV on Rh, so the longitudinal modes and the highest frequency are less sure than the rest.", "The sums over the modes are given whether or not the crystal survives to each temperature, and leave out anharmonicity, thermal expansion and the spins' part.", "An instability between the calculated wavevectors could be missed, as could a weak one to a uniform strain.", "The Debye temperature is that of a Debye spectrum with the same mean frequency, and can lie far from the usual one, which rests on the sound waves.", "The remaining notes are on the crystal's structure and ground state.", "r²SCAN+U can choose the wrong magnetic order, or give one to a crystal that really has none."], "caution": "The crystal's structure or ground state is in some doubt; see the notes after the results.", "values": {"has_imaginary_modes": false, "highest_frequency_cm-1": 660, "optical_frequencies_at_gamma_cm-1": [92, 92, 109, 209, 209, 223, 227, 278, 313, 313, 353, 353, 444, 444, 483, 483, 515, 515, 522, 560, 608, 613, 613, 660], "frequencies_at_zone_boundary_cm-1": {"L": [39, 76, 78, 98, 120, 140, 206, 214, 230, 245, 260, 261, 284, 356, 375, 436, 459, 475, 505, 535, 553, 559, 575, 579, 618, 628, 636], "M": [53, 58, 83, 101, 119, 130, 209, 215, 229, 248, 259, 267, 283, 353, 374, 435, 459, 474, 519, 526, 536, 555, 568, 589, 615, 636, 648], "A": [60, 60, 74, 74, 95, 142, 202, 202, 226, 234, 270, 317, 317, 353, 353, 445, 445, 493, 493, 517, 517, 526, 558, 601, 601, 655, 658]}, "dispersion_cm-1": {"(ζ, 0, 0)": {"ζ = 0": [0, 0, 0, 92, 101, 109, 209, 209, 223, 227, 278, 313, 317, 353, 354, 444, 450, 483, 502, 515, 522, 560, 608, 612, 613, 618, 660], "ζ = 1/4*": [31, 61, 81, 88, 107, 138, 183, 211, 222, 238, 262, 307, 310, 347, 362, 442, 452, 485, 510, 511, 529, 559, 591, 598, 614, 630, 652], "ζ = 1/2": [53, 58, 83, 101, 119, 130, 209, 215, 229, 248, 259, 267, 283, 353, 374, 435, 459, 474, 519, 526, 536, 555, 568, 589, 615, 636, 648]}, "(ζ, ζ, 0)": {"ζ = 0": [0, 0, 0, 92, 101, 109, 209, 209, 223, 227, 278, 313, 317, 353, 354, 444, 450, 483, 502, 515, 522, 560, 608, 612, 613, 618, 660], "ζ = 1/3*": [67, 69, 103, 110, 111, 147, 187, 205, 222, 248, 249, 281, 297, 353, 367, 435, 475, 477, 500, 524, 543, 549, 565, 590, 626, 634, 638], "ζ = 1/2": [53, 58, 83, 101, 119, 130, 209, 215, 229, 248, 259, 267, 283, 353, 374, 435, 459, 474, 519, 526, 536, 555, 568, 589, 615, 636, 648]}, "(0, 0, ζ)": {"ζ = 0": [0, 0, 0, 92, 92, 136, 209, 209, 225, 241, 278, 313, 313, 353, 353, 444, 444, 483, 483, 515, 515, 526, 560, 613, 613, 648, 660], "ζ = 1/4*": [36, 36, 65, 87, 87, 140, 205, 206, 226, 238, 274, 315, 315, 353, 353, 444, 445, 488, 488, 515, 516, 526, 559, 607, 607, 651, 660], "ζ = 1/2": [60, 60, 74, 74, 95, 142, 202, 202, 226, 234, 270, 317, 317, 353, 353, 445, 445, 493, 493, 517, 517, 526, 558, 601, 601, 655, 658]}}, "density_of_states": {"bin_width_cm-1": 40, "percent_of_modes": [1, 9, 9, 3, 4, 9, 8, 6, 4, 3, 3, 6, 8, 9, 7, 9, 3]}, "mean_frequency_cm-1": 353, "mean_frequency_by_element_cm-1": {"Ba": 89, "Fe": 319, "Rh": 258, "O": 419}, "debye_temperature_of_the_mean_frequency_K": 678, "widest_gap_cm-1": 59, "branch_groups": [{"branches": 13, "range_cm-1": [0, 321], "kinetic_energy_percent": {"O": 49, "Ba": 23, "Rh": 17, "Fe": 12}}, {"branches": 2, "range_cm-1": [346, 375], "kinetic_energy_percent": {"O": 47, "Fe": 39, "Rh": 14}}, {"branches": 12, "range_cm-1": [434, 660], "kinetic_energy_percent": {"O": 90}}], "zero_point_energy_meV_per_atom": 65.7, "vibrational_free_energy_meV_per_atom": {"50 K": 65, "100 K": 63, "200 K": 53, "298 K": 36, "600 K": -54, "1000 K": -228}, "vibrational_entropy_J_per_K_mol_atoms": {"50 K": 2.0, "100 K": 5.8, "200 K": 13.7, "298 K": 20.5, "600 K": 35.5, "1000 K": 47.6}, "isochoric_heat_capacity_J_per_K_mol_atoms": {"50 K": 3.6, "100 K": 7.9, "200 K": 15.0, "298 K": 19.1, "600 K": 23.1, "1000 K": 24.3}, "isochoric_specific_heat_at_298_K_J_per_g_K": 0.437, "mean_on_site_force_constant_N_per_m": {"Ba": 76, "Fe": 420, "Rh": 582, "O": 193}, "rms_displacement_along_one_axis_at_298_K_Å": {"Ba": 0.098, "Fe": 0.076, "Rh": 0.074, "O": 0.1}, "rms_displacement_along_one_axis_at_0_K_Å": {"Ba": 0.039, "Fe": 0.038, "Rh": 0.033, "O": 0.059}, "rms_displacement_by_axis_at_298_K_Å": {"Ba": {"c": 0.082, "perpendicular to c": 0.105}, "Fe": {"c": 0.086, "perpendicular to c": 0.07}, "Rh": {"c": 0.084, "perpendicular to c": 0.068}, "O": {"c": 0.106, "perpendicular to c": 0.097}}}, "structure": {"cell": {"a": 5.095, "c": 5.671}, "sites": [["Ba", "1a", 0, 0, 0], ["Fe", "1d", "1/3", "2/3", 0.5], ["Rh", "1f", "2/3", "1/3", 0.5], ["O", "6l", 0.0119, 0.3965, 0.6872]], "relaxed_in": "r²SCAN+U (U = 2.5 eV on Fe)", "starting_structure": "a calculated one from the Alexandria database"}, "ground_state": {"method": "r²SCAN+U", "program": "dft", "energy_above_hull_meV_per_atom": 84, "magnetic_order": "antiferromagnetic"}, "notes_on_the_results": {"notes": ["For the interpolation, each force constant, apart from the dipoles' part, which is summed by Ewald's method, is shared among its pair's periodic images, with weights that fall as the seventh power of their distance, and the shares are then adjusted to meet Born and Huang's conditions of rotational invariance and zero stress. That leaves the modes at the superlattice's own wavevectors as they were calculated.", "The optical frequencies at Γ are without the shift of the longitudinal modes, which takes none above the highest.", "The zone's boundary is listed only where a wave doubles the cell. The softest mode there has 38% of its kinetic energy on Ba, 31% on O, 21% on Rh and 11% on Fe, and moves the atoms mostly perpendicular to c. O moves furthest.", "The forces are those of its calculated antiferromagnetic order at 0 K.", "The dispersion's lines are in the reciprocal axes of the conventional cell, and run from Γ up to the wave that doubles the primitive cell. A point with * is interpolated, which is least sure for the lowest branches, and can make a real mode imaginary, or an imaginary one real. At ζ = 0 the longitudinal modes have their shift for that direction.", "The remaining notes are on the crystal's structure and ground state.", "The crystal's relaxation began in space group C2 with 9 atoms in the primitive cell, and ended within 0.03 Å of the higher symmetry of space group P312.", "The crystal has moments on Rh, which has no U, and in our tests on such compounds the gap in r²SCAN+U was typically a third of HSE06's.", "The ground state leaves out spin–orbit coupling, which is strong on Rh, and can change or remove the moments, and with them the order and any gap."]}, "run_times": {"this_property": ["r²SCAN+U single point, 47 runs (spin-polarised): from 30 s (18 atoms, 256 k-points) to 92 s (36 atoms, 128 k-points) on 16 vCPUs (AMD EPYC), summing to 49 min.", "PBEsol+U single point, 4 runs (18 atoms, spin-polarised): from 11 s (24 k-points, light settings) to 20 s (42 k-points) on 4 vCPUs (AMD EPYC), summing to 61 s.", "PBEsol+U single point (18 atoms, 192 k-points, spin-polarised): 18 s on 16 vCPUs (AMD EPYC).", "PBEsol+U search for the lowest filling of the orbitals, 2 runs (18 atoms, 12 k-points, spin-polarised, light settings): 11 to 23 s each on 4 vCPUs (AMD EPYC).", "PBEsol+U relaxation, 2 runs (18 atoms, spin-polarised): 19 s (108 k-points, 6 steps) and 19 s (144 k-points, 2 steps) on 16 vCPUs (AMD EPYC).", "PBEsol+U single point with band energies, 2 runs (18 atoms, 144 k-points, spin-polarised): 20 s (bands at 17 k-points) and 55 s (bands at 151 k-points) on 16 vCPUs (AMD EPYC).", "PBEsol+U DFPT permittivity and Born charges with their ground state (18 atoms, 144 k-points, further k-points of its own for the field's response, spin-polarised): 91 s on 16 vCPUs (AMD EPYC).", "phonopy, phonon spectrum and thermal properties from given force constants (9 atoms): 3 s on 4 vCPUs (AMD EPYC).", "phonopy, phonon spectrum and thermal properties from given force constants (9 atoms): 21 s on 1 vCPU (Intel Xeon).", "phonopy, phonon density of states from given force constants (9 atoms): 9 s on 1 vCPU (Intel Xeon).", "phonopy, phonon dispersion from given force constants (9 atoms): 1 s on 1 vCPU (Intel Xeon).", "Together these used 14 vCPU-hours."]}}